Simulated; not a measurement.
{"formula": "Co2NiPd", "space_group": "P4/nmm", "property": "optical response and colour of a metal", "method": {"name": "r²SCAN", "program": "dft", "known_error": "In our tests on 21 metals, its reflectance near 633 nm missed the measured one by 4 percentage points in the median, but by 19 to 28 in copper, TiN and AuAl₂, and in an earlier test by 38 in VN."}, "notes": ["The spectrum is that of independent particles, without local fields or spin–orbit coupling. The free electrons' damping isn't calculated, but taken as 0.1 eV. The transitions between bands are smeared by 0.1 eV, and their lifetimes, which would smooth peaks and dips, are left out.", "A reflectance is a flat surface's at normal incidence, and the colour is that of its mirror reflection in daylight. They and ε are means over polarisations. The film is free-standing and has that mean ε, and the sunlight is AM1.5G. The sphere is far smaller than the wavelength, and a value for a range is a mean over photon energy.", "These are the figures of the magnetic order that is given, and can change much with that order. The plasma energy and colour can be far off if the moments are false.", "The lowest plasmon is taken as the first energy at which ε₁ rises through zero with an ε₂ under 2, or under 5 if that zero is sharp.", "The remaining notes are on the crystal's structure and ground state.", "r²SCAN puts the magnetic metals Cr, Fe and Co too low in energy beside many of their compounds, so one that has been made can seem unstable, most of all where that element is among its competing phases.", "r²SCAN can give a metal moments that are too large, or that the real one lacks, and can choose the wrong order."], "structure": {"origin_choice": 2, "cell": {"a": 2.572, "c": 14.329}, "sites": [["Co", "2c", 0.25, 0.25, 0.0565], ["Co", "2c", 0.25, 0.25, 0.2922], ["Ni", "2c", 0.25, 0.25, 0.826], ["Pd", "2c", 0.25, 0.25, 0.5759]], "relaxed_in": "r²SCAN", "starting_structure": "a calculated one from the Alexandria database"}, "values": {"unscreened_plasma_energy_of_free_electrons_eV": 6.44, "least_unscreened_plasma_energy_over_polarisations_eV": 5.53, "polarisation_of_plasmon_and_onset": "across c", "lowest_plasmon_eV": null, "interband_onset_eV": null, "reflectance_percent": {"450 nm": 64, "550 nm": 66, "633 nm": 70, "650 nm": 70}, "permittivity_at_633_nm": {"ε1": -14, "ε2": 23}, "interband_ε2": {"0.5 eV": 92, "0.75 eV": 63, "1 eV": 46, "1.25 eV": 31, "1.5 eV": 29, "2 eV": 21, "3 eV": 13, "5 eV": 4.4}, "plasmonic_quality_−ε1/ε2_at_633_nm": 0.63, "colour_CIELAB": {"L*": 86, "a*": 1, "b*": 2, "C*": 2}, "sunlight_absorbed_by_an_opaque_piece_percent": 27, "daylight_through_a_10_nm_film_percent": 19, "width_of_hyperbolic_range_eV": 0.0, "absorption_of_a_small_sphere_in_water_um2_per_um3": {"400 to 700 nm": 14, "700 to 1350 nm": 3.3}, "mean_interband_ε2_from_800_to_2500_nm": 49}, "ground_state": {"method": "r²SCAN", "program": "dft", "energy_above_hull_meV_per_atom": 64, "magnetic_order": "ferromagnetic"}, "notes_on_the_results": {"notes": ["The free electrons' plasma energy is 6.44 eV (6.8 across c and 5.5 along c). The plasmon is given for light polarised across c, where the crystal conducts best. That polarisation's ε₁ first rises through zero at 8.94 eV, but with an ε₂ of 2.2 that is too damped to count as a plasmon. With such a loss a zero counts only if its width is under a fifth of its energy, and this one's width is 4.36 eV. That polarisation has no plasmon up to 24 eV.", "For light polarised across c, the ε₂ of the transitions between bands is already over 1 at 0.3 eV, the lowest energy that is looked at, so no onset is given.", "At 633 nm, depending on the polarisation, it reflects 71% across c and 67% along c, a contrast of 4 points.", "The absorption of a small sphere of it in water has no strong, clear peak between 0.5 and 5 eV, but rises to 117 μm² per μm³ by 5 eV. The sphere's plasmon needs ε₁ near −3.5 and a small ε₂."]}, "run_times": {"this_property": ["r²SCAN single point with independent-particle optics (8 atoms, 900 k-points, 450-point k-mesh for the optics, 151 bands, k·p interpolation between the k-points, spin-polarised): 6.1 min on 4 vCPUs (Intel Xeon)."]}}